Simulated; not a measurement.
{"formula": "ZnIr2S4", "space_group": "Fd-3m", "property": "Seebeck coefficient against doping and temperature", "of": {"carriers": "electrons"}, "method": {"name": "Boltzmann equation at a constant relaxation time, on r²SCAN's bands with spin–orbit coupling", "program": "The DFT code and BoltzTraP2 26.3.1", "known_error": "In our only tests with gaps over 1 eV in r²SCAN, on three oxides and TiCoSb, whose gaps reach 2.2 eV, it fell short of all 14 measured coefficients, typically by a third."}, "notes": ["BoltzTraP2 interpolated the bands from 77 k-points that symmetry leaves distinct, and misses further points near the edges by about 2 meV.", "Each mass is that of one parabolic band with as many electrons and the same conductivity or Seebeck coefficient. Those are of the electrons alone, and count the undoped crystal's own among them.", "While one sign of carrier conducts, the coefficient depends on how the relaxation time changes with energy, and not on its length. The second set of values has scattering in proportion to the density of states, which in doped crystals missed measurements by more, nearly always falling short, and sometimes had the wrong sign.", "Doping only moves the Fermi level in the static crystal's bands, which is crude at 10²¹ per cm³. Phonon drag and polarons are left out, and whether the crystal can be so doped or so heated isn't calculated.", "The remaining notes are on the crystal's structure and ground state.", "The gap in r²SCAN is typically 20 to 30% too narrow, by our tests."], "caution": "Some of these results are doubtful; see the notes after them.", "structure": {"origin_choice": 2, "cell": {"a": 9.996}, "sites": [["Zn", "8a", 0.125, 0.125, 0.125], ["Ir", "16d", 0.5, 0.5, 0.5], ["S", "32e", 0.2633, 0.2633, 0.2633]], "relaxed_in": "r²SCAN", "starting_structure": "a calculated one from the Open Quantum Materials Database"}, "values": {"net_doping_per_cm3": [1e+18, 1e+19, 1e+20, 1e+21], "seebeck_coefficient_microvolt_per_K": {"300 K": [-577, -380, -196, -79], "600 K": [-693, -495, -302, -137], "900 K": [-724, -556, -360, -178]}, "seebeck_coefficient_with_scattering_by_density_of_states_microvolt_per_K": {"300 K": [-515, -318, -132, -39], "600 K": [-611, -413, -222, -80], "900 K": [-663, -478, -284, -120]}, "conductivity_over_relaxation_time_1e18_per_ohm_m_s": {"300 K": [0.049, 0.49, 4.9, 48], "600 K": [0.048, 0.48, 4.8, 46], "900 K": [0.049, 0.46, 4.6, 44]}, "undoped_seebeck_coefficient_microvolt_per_K": {"900 K": -421}, "undoped_seebeck_coefficient_with_scattering_by_density_of_states_microvolt_per_K": {"900 K": -616}, "undoped_conductivity_over_relaxation_time_1e18_per_ohm_m_s": {"900 K": 0.013}, "undoped_carriers_of_each_sign_per_cm3": {"900 K": 2.2e+17}, "fermi_level_above_the_conduction_band_bottom_eV": {"300 K": [-0.11, -0.05, 0.03, 0.16], "600 K": [-0.27, -0.16, -0.03, 0.14], "900 K": [-0.47, -0.29, -0.11, 0.11]}, "conductivity_mass_in_electron_masses": {"300 K": [0.58, 0.58, 0.57, 0.59], "600 K": [0.59, 0.59, 0.59, 0.61], "900 K": [0.62, 0.62, 0.62, 0.64]}, "seebeck_mass_in_electron_masses": {"300 K": [1.9, 1.9, 2.0, 2.7], "600 K": [2.3, 2.3, 2.4, 2.7], "900 K": [2.5, 2.5, 2.5, 2.6]}, "highest_power_factor_over_relaxation_time_1e10_W_per_m_K2_s": {"300 K": 30, "600 K": 87, "900 K": 140}, "doping_at_that_power_factor_per_cm3": {"300 K": 9e+20, "600 K": 1e+21, "900 K": 1e+21}, "seebeck_coefficient_at_that_power_factor_microvolt_per_K": {"300 K": -83, "600 K": -137, "900 K": -178}, "with_a_coefficient_of_at_least_100_microvolt_per_K": {"highest_power_factor_over_relaxation_time_1e10_W_per_m_K2_s": {"300 K": 29}, "doping_at_that_power_factor_per_cm3": {"300 K": 6e+20}, "seebeck_coefficient_at_that_power_factor_microvolt_per_K": {"300 K": -101}}, "gap_of_these_bands_eV": 1.29}, "ground_state": {"method": "r²SCAN", "program": "dft", "energy_above_hull_meV_per_atom": 3, "magnetic_order": "none"}, "notes_on_the_results": {"notes": ["The undoped crystal's own electrons and holes change the coefficient by 10 μV/K or more up to 10¹⁸ per cm³ at 900 K, and the second set's often at heavier doping and lower temperature too. Those values hang on the gap, and on giving electrons and holes the same relaxation time. r²SCAN usually makes a gap too narrow. HSE06 gives these bands a gap of 2.13 eV.", "The bands have a gap of 1.29 eV, against a gap of 1.26 eV without spin–orbit coupling.", "Within 0.3 eV of their bottom, the conduction bands have minima at X (3 valleys, shared by 2 bands) and at X (3 valleys, shared by 2 bands, 0.11 eV higher). Valleys with a barrier of under 15 meV between them count as one.", "The undoped values hang on the gap, and the coefficient above all on the assumption that electrons and holes have the same relaxation time. At 300 and 600 K the gap is too wide for the sums to give them.", "The highest power factor is sought among the dopings of 10¹⁷ to 10²¹ per cm³ that give the coefficient the carriers' own sign, and leave the Fermi level within 0.5 eV of the gap. At 600 and 900 K it is still rising at one of those limits. At 300 K its coefficient is under 100 μV/K in size, so the carriers' own conduction of heat would leave a poor thermoelectric."]}, "run_times": {"this_property": ["r²SCAN+SOC single point with band energies, 3 runs (14 atoms, 4×4×4 k-mesh): from 8 s (bands at 16 k-points) to 16 s (bands at 55 k-points) on 16 vCPUs (AMD EPYC), summing to 36 s.", "BoltzTraP2, band interpolation and Boltzmann transport (14 atoms, 12 bands, 77 irreducible k-points): 6 s on 4 vCPUs (AMD EPYC).", "BoltzTraP2, band interpolation and search for valleys (14 atoms, 12 bands, 77 irreducible k-points): 3 s on 4 vCPUs (AMD EPYC).", "Together these used 10 vCPU-minutes."]}}